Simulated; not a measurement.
{"formula": "Na2LiNpS4", "space_group": "P2/m", "property": "magnetic ground state among collinear orders", "method": {"name": "r²SCAN", "program": "dft", "known_error": "On compounds of Ce, Yb and the actinides in our tests, it told rightly whether a magnet has a net moment or is an antiferromagnet in 29 of 41, and gave moments to 30 of 43 that have no magnetic order."}, "notes": ["The moments are spins alone, and a site's is that within a sphere whose radius is about 0.4 of its atom's shortest bond.", "A label such as S1 counts that element's sites, in the structure's order.", "The values with spin–orbit coupling rest on a further run, with no atom moved and the spins started along c. All the others leave it out. A small change in an actinide's spin doesn't show that the coupling matters little.", "A partly filled 5f shell has several states in r²SCAN, and a calculation can end in one that is up to 0.1 eV per atom above the lowest, with another gap and another ranking of the magnetic orders.", "The moments on neptunium are the spins alone, without the orbital moment, which opposes the spin and is usually as large or larger. The real moments on neptunium, and their order, may be quite different, or they may vanish.", "r²SCAN puts the filled 5f levels of neptunium too high and the empty ones too low, so the real gap may be much wider than r²SCAN's."], "caution": "Some of these results are doubtful; see the notes after them.", "structure": {"cell": {"a": 6.562, "b": 3.98, "c": 6.846, "beta": 107.88}, "sites": [["Na", "1a", 0, 0, 0], ["Na", "1e", 0.5, 0.5, 0], ["Li", "1f", 0, 0.5, 0.5], ["Np", "1g", 0.5, 0, 0.5], ["S", "2m", 0.2588, 0, 0.7202], ["S", "2n", 0.2599, 0.5, 0.2771]], "relaxed_in": "r²SCAN", "starting_structure": "a calculated one from the Alexandria database"}, "values": {"magnetic_order": "antiferromagnetic", "kind_of_order_is_decided_in_this_method": true, "net_moment_μB_per_formula_unit": 0.0, "site_moments_μB": {"Np": [2.34, -2.34], "S1": [0.15, -0.15], "S2": [0.06, -0.06]}, "with_spin_orbit": {"sizes_of_spin_moments_μB": {"Np": 2.17, "S": 0.09}}, "without_it_on_the_same_k_points": {"sizes_of_spin_moments_μB": {"Np": 2.34, "S": 0.11}}, "list_of_orders": [{"order": "the ground state's order (spins opposed in none of the Np–Np pairs at 3.98 Å, all at 6.56 Å and all at 6.85 Å)", "energy_meV_per_magnetic_atom": -2.6}, {"order": "spins opposed in none of the Np–Np pairs at 3.98 Å, none at 6.56 Å and all at 6.85 Å", "energy_meV_per_magnetic_atom": -1.6}, {"order": "spins opposed in none of the Np–Np pairs at 3.98 Å, all at 6.56 Å and none at 6.85 Å", "energy_meV_per_magnetic_atom": -1.2}, {"order": "parallel spins", "energy_meV_per_magnetic_atom": 0}, {"order": "spins opposed in all of the Np–Np pairs at 3.98 Å, none at 6.56 Å and none at 6.85 Å", "energy_meV_per_magnetic_atom": 21}]}, "ground_state": {"method": "r²SCAN", "program": "dft", "energy_above_hull_meV_per_atom": 71}, "notes_on_the_results": {"notes": ["By their coarse meshes of k-points, the list's energies can be several meV off.", "Spins are parallel out to 3.98 Å, and opposed in all of the Np–Np pairs at 6.56 Å and in all at 6.85 Å. The spins form alternating (1 0 −1) layers, 5.4 Å apart.", "This is the lowest state found from ten collinear starts. The list's distances and energies, per Np, are from rougher runs with fewer k-points, on the structure relaxed from parallel spins. With the full k-points, and relaxed only where that promised a gain, this state lies 2.6 meV per Np below parallel spins. Relaxing this order promised next to no gain, so its structure is the one to which the parallel start relaxed. The list leaves out further states, from +11.4 up."]}}